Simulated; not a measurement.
{"formula": "SrMo2O5(SeO3)2", "space_group": "P-1", "property": "electric field gradients and quadrupole couplings", "method": {"name": "r²SCAN+rVV10", "program": "dft", "known_error": "In our tests on 74 crystals, 83 quadrupole couplings of various elements lay typically 10% from the measured ones, and within 25% four times in five, though small ones can be far off."}, "notes": ["The gradients are for atoms at rest. Vzz is the tensor's principal value of largest size. A coupling is the size of eQVzz/h, for the isotope's tabulated quadrupole moment Q (Stone, IAEA, INDC(NDS)-0833, 2021). A site's number counts its element's sites in the structure's order.", "The remaining notes are on the crystal's structure and ground state.", "The gap in r²SCAN+rVV10 is typically 20 to 30% too narrow, by our tests."], "caution": "Some of these results are doubtful; see the notes after them.", "structure": {"cell": {"a": 7.782, "b": 8.14, "c": 8.801, "alpha": 83.16, "beta": 65.33, "gamma": 66.4}, "sites": [["Sr", "2i", 0.0748, 0.2241, 0.4748], ["Mo", "2i", 0.2232, 0.9664, 0.0503], ["Mo", "2i", 0.2301, 0.3736, 0.8031], ["Se", "2i", 0.256, 0.5508, 0.1455], ["Se", "2i", 0.2687, 0.7699, 0.6843], ["O", "2i", 0.0984, 0.5217, 0.0647], ["O", "2i", 0.1063, 0.9027, 0.8713], ["O", "2i", 0.1199, 0.7809, 0.1948], ["O", "2i", 0.14, 0.6293, 0.7153], ["O", "2i", 0.1703, 0.4846, 0.3384], ["O", "2i", 0.1864, 0.8967, 0.5476], ["O", "2i", 0.2335, 0.1691, 0.9248], ["O", "2i", 0.2598, 0.0296, 0.2091], ["O", "2i", 0.2769, 0.2803, 0.6176], ["O", "2i", 0.4506, 0.802, 0.9293], ["O", "2i", 0.4537, 0.3881, 0.7779]], "relaxed_in": "r²SCAN+rVV10", "starting_structure": "a measured one from the Crystallography Open Database"}, "values": {"sites": {"Sr": {"Vzz_1e21_V_per_m2": 6.37, "asymmetry": 0.8, "isotope": "87Sr", "quadrupole_coupling_size_MHz": 47.0, "highest_NQR_line_MHz": 7.41}, "Mo1": {"Vzz_1e21_V_per_m2": -6.97, "asymmetry": 0.72, "isotope": "95Mo", "quadrupole_coupling_size_MHz": 3.71, "highest_NQR_line_MHz": 1.03}, "Mo2": {"Vzz_1e21_V_per_m2": -8.12, "asymmetry": 0.51, "isotope": "95Mo", "quadrupole_coupling_size_MHz": 4.32, "highest_NQR_line_MHz": 1.24}, "Se1": {"Vzz_1e21_V_per_m2": -37.3, "asymmetry": 0.22}, "Se2": {"Vzz_1e21_V_per_m2": -36.2, "asymmetry": 0.21}, "O1": {"Vzz_1e21_V_per_m2": 12.4, "asymmetry": 0.57, "Vzz_axis": "towards a neighbouring Se", "isotope": "17O", "quadrupole_coupling_size_MHz": 7.67, "highest_NQR_line_MHz": 2.18}, "O2": {"Vzz_1e21_V_per_m2": 12.8, "asymmetry": 0.49, "Vzz_axis": "towards a neighbouring Se", "isotope": "17O", "quadrupole_coupling_size_MHz": 7.93, "highest_NQR_line_MHz": 2.28}, "O3": {"Vzz_1e21_V_per_m2": 12.9, "asymmetry": 0.39, "Vzz_axis": "towards a neighbouring Se", "isotope": "17O", "quadrupole_coupling_size_MHz": 7.98, "highest_NQR_line_MHz": 2.33}, "O4": {"Vzz_1e21_V_per_m2": 13.2, "asymmetry": 0.32, "Vzz_axis": "towards a neighbouring Se", "isotope": "17O", "quadrupole_coupling_size_MHz": 8.17, "highest_NQR_line_MHz": 2.4}, "O5": {"Vzz_1e21_V_per_m2": 14.1, "asymmetry": 0.14, "Vzz_axis": "towards a neighbouring Se", "isotope": "17O", "quadrupole_coupling_size_MHz": 8.73, "highest_NQR_line_MHz": 2.61}, "O6": {"Vzz_1e21_V_per_m2": 13.9, "asymmetry": 0.18, "Vzz_axis": "towards a neighbouring Se", "isotope": "17O", "quadrupole_coupling_size_MHz": 8.63, "highest_NQR_line_MHz": 2.57}, "O7": {"Vzz_1e21_V_per_m2": 4.93, "asymmetry": 0.51, "Vzz_axis": "towards a neighbouring Mo", "isotope": "17O", "quadrupole_coupling_size_MHz": 3.05, "highest_NQR_line_MHz": 0.874}, "O8": {"Vzz_1e21_V_per_m2": 2.85, "asymmetry": 0.31, "Vzz_axis": "at 85° to its shortest bond (to Mo)", "isotope": "17O", "quadrupole_coupling_size_MHz": 1.77, "highest_NQR_line_MHz": 0.52}, "O9": {"Vzz_1e21_V_per_m2": 2.81, "asymmetry": 0.56, "Vzz_axis": "at 85° to its shortest bond (to Mo)", "isotope": "17O", "quadrupole_coupling_size_MHz": 1.74, "highest_NQR_line_MHz": 0.494}, "O10": {"Vzz_1e21_V_per_m2": 4.64, "asymmetry": 0.66, "Vzz_axis": "at 78° to its shortest bond (to Mo)", "isotope": "17O", "quadrupole_coupling_size_MHz": 2.87, "highest_NQR_line_MHz": 0.805}, "O11": {"Vzz_1e21_V_per_m2": 4.19, "asymmetry": 0.67, "Vzz_axis": "at 73° to its shortest bond (to Mo)", "isotope": "17O", "quadrupole_coupling_size_MHz": 2.59, "highest_NQR_line_MHz": 0.724}}}, "ground_state": {"method": "r²SCAN+rVV10", "program": "dft", "energy_above_hull_meV_per_atom": 0, "magnetic_order": "none"}, "notes_on_the_results": {"notes": ["By Löwdin's projections, O4's p orbital along the axis of Vzz holds 1.40 electrons, and the two across it 1.77 each on average; O5's p orbital along the axis of Vzz holds 1.39 electrons, and the two across it 1.77 each on average; O6's p orbital along the axis of Vzz holds 1.39 electrons, and the two across it 1.77 each on average. These counts move charge from anions to cations, so they compare only between sites with like neighbours, and to about 0.03 electron. In our tests such counts followed large changes of a gradient, but not always those of about 10%.", "Where the asymmetry is near 1, Vzz's sign and axis say little."]}, "run_times": {"this_property": ["r²SCAN+rVV10 single point with electric field gradients (32 atoms, 100 k-points): 24 s on 16 vCPUs (AMD EPYC).", "r²SCAN+rVV10 single point (32 atoms, 100 k-points): 66 s on 16 vCPUs (Intel Xeon).", "Together these used 24 vCPU-minutes."]}}